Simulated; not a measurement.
{"material": "amorphous Tb₀.₈Sr₀.₂O₁.₄ on 4H-SiC", "family": "amorphous insulators on GaN and silicon carbide", "design": {"channel": "4H-SiC", "host": "Tb", "guest": "Sr", "share": 0.2, "nitrogen": 0}, "what": "one cell of amorphous Tb₀.₈Sr₀.₂O₁.₄", "formula": "Sr8Tb32O56", "method": "Quenched from the melt with the learned potential PET-MAD, which also gave the vibrations, and relaxed with its cell in r²SCAN (our DFT code). The gap with vibrations is from one snapshot, so its difference from the gap at rest is noisy. A gap is at Γ. It passes over one filled level for every 20 anions, and up to as many empty ones that are spread over fewer than ten atoms. The optical permittivity is from r²SCAN in VASP.", "check_against_measurements": {"summary": "Barriers for holes were compared with 18 photoemission values from three groups, mostly of simple oxides on GaN. A change of insulator within one group's values was 0.63 eV off, against 1.03 eV for predicting no change, but among the metal oxides alone it was hardly better than predicting no change. Barriers for electrons failed the same check (1.6 eV off, no better than no change), and oxynitrides, the interface's own dipole and the other properties are unchecked.", "properties": {"barrier for holes": {"bar": "missed, with an error in a change of 0.63 eV, where 0.5 was allowed and predicting no change gives 1.03", "least_change_taken_as_resolved": "0.65 eV"}}, "failed": {"barrier for electrons": "an error in a change of 1.63 eV, against a bar of 0.50 and 1.60 for predicting no change"}}, "known_limit": "Against 12 measured cases on GaN and SiC, ten of this method's conduction edges were within about 0.8 eV, as often high as low. MgO's was about 3 eV too low, and that of an oxide of Al and Ti 1.5 eV too high. So a change in the barrier for electrons between insulators was no better than predicting none. Where our DFT code holds a lanthanide's 4f shell in the core, it uses pslibrary's PAW files with an added f projector. That projector was set by agreement with VASP, so a repeat in VASP isn't wholly independent.", "caveats": ["The learned potential treated Tb as Y. DFT has Tb with its 4f shell in the core, so the edges leave out any 4f levels.", "By our own rule, a cell is partly crystallised if its cations' strongest Bragg peak is over half a perfect crystal's. Glassy ones have 0.15 to 0.4 of it, and some lie between.", "The hybrid's gaps of these glasses can miss those of real films by about 2 eV either way. Silica's is 9.9 eV against a measured 8.9 (Afanas'ev and Stesmans, 2000), and MgO's barriers on GaN are 2.3 eV for holes and 0.1 for electrons, against a measured 1.2 and 2.8 (Supardan and colleagues, 2019)."], "quench_ps": 13.8, "partly_crystallised": false, "density_g_cm3": 6.892, "optical_permittivity_zz": 3.595, "gap_ev": {"r2scan": 3.389, "hse06": 4.384, "dielectric_dependent_pbe0": 5.361, "dielectric_dependent_pbe0_with_vibrations": 5.208}, "cations": {"Sr": {"anions_around": 5.75, "median_bond_angstrom": 2.531}, "Tb": {"anions_around": 5.844, "median_bond_angstrom": 2.288}}, "largest_force_left_ev_angstrom": 0.039, "structure_from_learned_potential": {"lattice_angstrom": [[11.699, 0.0, 0.0], [0.0, 11.699, 0.0], [0.0, 0.0, 11.699]], "sites_fractional": [["Tb", 0.3327, 0.6135, 0.6445], ["O", 0.8961, 0.2813, 0.5668], ["Tb", 0.0676, 0.5827, 0.62], ["O", 0.9094, 0.0505, 0.4934], ["O", 0.3915, 0.239, 0.5668], ["O", 0.6323, 0.8939, 0.7826], ["Tb", 0.2764, 0.8638, 0.5114], ["Sr", 0.3037, 0.2917, 0.3743], ["Tb", 0.7278, 0.0238, 0.1197], ["Tb", 0.6617, 0.5106, 0.3262], ["Tb", 0.4224, 0.251, 0.9373], ["Tb", 0.7893, 0.1883, 0.4375], ["Tb", 0.1757, 0.9835, 0.9838], ["O", 0.1874, 0.7336, 0.6198], ["O", 0.1623, 0.4818, 0.7637], ["O", 0.5995, 0.8988, 0.0979], ["Tb", 0.7322, 0.5779, 0.0564], ["O", 0.8455, 0.9143, 0.2077], ["Sr", 0.9826, 0.2741, 0.1422], ["O", 0.9128, 0.741, 0.6726], ["O", 0.6615, 0.3379, 0.4098], ["O", 0.9519, 0.5376, 0.4701], ["O", 0.0789, 0.1528, 0.9912], ["O", 0.685, 0.4341, 0.6712], ["Tb", 0.7891, 0.5886, 0.6054], ["O", 0.2367, 0.9919, 0.8138], ["Tb", 0.0237, 0.1343, 0.6152], ["Tb", 0.56, 0.7903, 0.6291], ["O", 0.9245, 0.505, 0.7135], ["Tb", 0.8417, 0.3441, 0.7359], ["O", 0.8321, 0.9462, 0.9666], ["O", 0.2806, 0.2477, 0.8032], ["O", 0.9974, 0.2343, 0.7812], ["O", 0.322, 0.888, 0.0544], ["O", 0.3207, 0.3823, 0.0488], ["Tb", 0.5414, 0.0287, 0.4465], ["O", 0.8005, 0.4463, 0.9344], ["O", 0.484, 0.1212, 0.809], ["O", 0.824, 0.1787, 0.0551], ["Tb", 0.4242, 0.7041, 0.3296], ["Tb", 0.2656, 0.3581, 0.6468], ["O", 0.4134, 0.7147, 0.5166], ["Tb", 0.799, 0.8156, 0.8221], ["O", 0.1429, 0.2567, 0.5358], ["Sr", 0.9851, 0.5695, 0.8996], ["O", 0.166, 0.0015, 0.5774], ["O", 0.5638, 0.6336, 0.2282], ["Sr", 0.4435, 0.9938, 0.1792], ["O", 0.5404, 0.3793, 0.9083], ["O", 0.4619, 0.4124, 0.2893], ["Tb", 0.1308, 0.3117, 0.8891], ["O", 0.6723, 0.6352, 0.4657], ["O", 0.0681, 0.8367, 0.934], ["O", 0.4319, 0.9536, 0.5894], ["O", 0.5497, 0.1827, 0.0747], ["O", 0.4515, 0.6909, 0.7605], ["O", 0.686, 0.6763, 0.7291], ["Tb", 0.3366, 0.0868, 0.6949], ["O", 0.9343, 0.2339, 0.331], ["O", 0.9308, 0.806, 0.4072], ["O", 0.2065, 0.4948, 0.5294], ["O", 0.0635, 0.4246, 0.0193], ["Tb", 0.566, 0.5358, 0.7982], ["O", 0.655, 0.4135, 0.145], ["Tb", 0.5569, 0.3306, 0.5717], ["Tb", 0.2113, 0.7791, 0.1615], ["Tb", 0.025, 0.3604, 0.4366], ["O", 0.6737, 0.0989, 0.3059], ["Sr", 0.0907, 0.8695, 0.736], ["Tb", 0.5667, 0.2553, 0.2524], ["O", 0.6775, 0.901, 0.5223], ["Sr", 0.6951, 0.8022, 0.3062], ["O", 0.4985, 0.8748, 0.3415], ["Tb", 0.6953, 0.3007, 0.9892], ["Sr", 0.0016, 0.989, 0.3203], ["Tb", 0.9083, 0.1029, 0.8976], ["O", 0.1294, 0.3823, 0.2781], ["Tb", 0.9595, 0.6499, 0.3216], ["O", 0.0913, 0.923, 0.1512], ["O", 0.9006, 0.9849, 0.7317], ["O", 0.4364, 0.1425, 0.3277], ["O", 0.3242, 0.6206, 0.1706], ["O", 0.6379, 0.1551, 0.5715], ["O", 0.5659, 0.6087, 0.9788], ["Tb", 0.8574, 0.8876, 0.5566], ["O", 0.2591, 0.8112, 0.3344], ["O", 0.805, 0.6096, 0.2347], ["O", 0.0647, 0.6577, 0.1619], ["Tb", 0.1855, 0.4871, 0.1416], ["Tb", 0.4679, 0.5013, 0.1117], ["Sr", 0.4942, 0.8107, 0.9413], ["O", 0.4371, 0.4574, 0.6651], ["Tb", 0.9411, 0.8282, 0.0716], ["O", 0.7527, 0.1975, 0.8291], ["O", 0.8409, 0.7018, 0.968], ["Tb", 0.6434, 0.0738, 0.7405]]}, "structure_after_r2scan": {"lattice_angstrom": [[11.804, 0.055, -0.015], [0.055, 11.553, -0.37], [-0.015, -0.37, 11.817]], "sites_fractional": [["Tb", 0.3376, 0.6085, 0.6358], ["O", 0.8975, 0.283, 0.5627], ["Tb", 0.0697, 0.5701, 0.6296], ["O", 0.9047, 0.0461, 0.4975], ["O", 0.4017, 0.2198, 0.5609], ["O", 0.636, 0.8934, 0.7796], ["Tb", 0.2721, 0.8546, 0.5174], ["Sr", 0.3065, 0.3196, 0.3742], ["Tb", 0.7311, 0.0311, 0.1154], ["Tb", 0.6582, 0.5219, 0.3266], ["Tb", 0.4236, 0.2448, 0.9388], ["Tb", 0.7883, 0.1827, 0.4315], ["Tb", 0.1805, 0.9783, 0.9868], ["O", 0.186, 0.7243, 0.6224], ["O", 0.158, 0.4653, 0.7665], ["O", 0.6087, 0.8968, 0.0923], ["Tb", 0.7179, 0.5969, 0.0629], ["O", 0.847, 0.9275, 0.2096], ["Sr", 0.9936, 0.2589, 0.1439], ["O", 0.912, 0.7371, 0.6701], ["O", 0.6718, 0.3451, 0.4023], ["O", 0.9558, 0.5344, 0.4735], ["O", 0.0801, 0.1463, 0.9792], ["O", 0.6828, 0.4328, 0.666], ["Tb", 0.7933, 0.5831, 0.6048], ["O", 0.262, 0.9603, 0.8235], ["Tb", 0.0233, 0.1337, 0.6147], ["Tb", 0.5667, 0.7833, 0.6169], ["O", 0.9216, 0.5035, 0.7203], ["Tb", 0.8342, 0.3413, 0.7327], ["O", 0.8407, 0.9488, 0.9688], ["O", 0.2813, 0.2373, 0.8037], ["O", 0.9925, 0.2353, 0.78], ["O", 0.3258, 0.8894, 0.0645], ["O", 0.3169, 0.3767, 0.0533], ["Tb", 0.5195, 0.0487, 0.4544], ["O", 0.7816, 0.4575, 0.929], ["O", 0.4906, 0.1168, 0.8051], ["O", 0.8242, 0.1894, 0.053], ["Tb", 0.4247, 0.7078, 0.323], ["Tb", 0.2725, 0.3426, 0.6487], ["O", 0.4115, 0.707, 0.5091], ["Tb", 0.7983, 0.8125, 0.8232], ["O", 0.1439, 0.2464, 0.5322], ["Sr", 0.9711, 0.5601, 0.9121], ["O", 0.1657, 0.997, 0.598], ["O", 0.5698, 0.6447, 0.2202], ["Sr", 0.4554, 0.9982, 0.1797], ["O", 0.529, 0.3859, 0.9192], ["O", 0.4698, 0.4343, 0.3015], ["Tb", 0.1296, 0.3095, 0.886], ["O", 0.6702, 0.6545, 0.477], ["O", 0.0726, 0.831, 0.9358], ["O", 0.4295, 0.9468, 0.5857], ["O", 0.5529, 0.1839, 0.0714], ["O", 0.4584, 0.6902, 0.7514], ["O", 0.6891, 0.6722, 0.7314], ["Tb", 0.3357, 0.0698, 0.706], ["O", 0.9435, 0.2137, 0.3296], ["O", 0.9294, 0.8054, 0.4034], ["O", 0.2127, 0.4781, 0.5329], ["O", 0.0564, 0.4174, 0.0251], ["Tb", 0.568, 0.5371, 0.7991], ["O", 0.6485, 0.4225, 0.1433], ["Tb", 0.5581, 0.335, 0.5589], ["Tb", 0.2117, 0.7826, 0.1635], ["Tb", 0.0267, 0.3505, 0.4374], ["O", 0.6639, 0.0997, 0.3001], ["Sr", 0.0882, 0.8651, 0.7408], ["Tb", 0.5679, 0.2637, 0.25], ["O", 0.6723, 0.9222, 0.537], ["Sr", 0.695, 0.8213, 0.3021], ["O", 0.4943, 0.8837, 0.3424], ["Tb", 0.6931, 0.3061, 0.9871], ["Sr", 0.0045, 0.9892, 0.3269], ["Tb", 0.9062, 0.1045, 0.8934], ["O", 0.1265, 0.3872, 0.2793], ["Tb", 0.9619, 0.6422, 0.3227], ["O", 0.0951, 0.9326, 0.1533], ["O", 0.8999, 0.9815, 0.7314], ["O", 0.4337, 0.162, 0.3221], ["O", 0.3236, 0.6203, 0.1691], ["O", 0.643, 0.1663, 0.5644], ["O", 0.5545, 0.6197, 0.9773], ["Tb", 0.8521, 0.8842, 0.5582], ["O", 0.2531, 0.8093, 0.3389], ["O", 0.803, 0.6139, 0.2402], ["O", 0.0639, 0.66, 0.1617], ["Tb", 0.1821, 0.4866, 0.1431], ["Tb", 0.4674, 0.5038, 0.1001], ["Sr", 0.4887, 0.8226, 0.9284], ["O", 0.4365, 0.4493, 0.6666], ["Tb", 0.9444, 0.8328, 0.0736], ["O", 0.7507, 0.196, 0.825], ["O", 0.8356, 0.7057, 0.9735], ["Tb", 0.6468, 0.0687, 0.7239]]}, "run_times": ["r²SCAN and HSE06 on the channel's crystal in our DFT code (8 atoms): 8 s on 16 vCPUs (Intel Xeon).", "melt, quench and vibrations of the glass with PET-MAD, 6 runs (96 atoms): 1,608 to 1,834 s each on 4 vCPUs (AMD EPYC).", "r²SCAN relaxation of the glass in our DFT code, 6 runs (96 atoms): 208 to 1,047 s each on 16 vCPUs (Intel Xeon).", "levels of the glass in our DFT code, once with HSE06 and twice with dielectric-dependent PBE0, 6 runs (96 atoms): 260 to 609 s each on 16 vCPUs (Intel Xeon).", "melt and quench of the insulator on the channel with PET-MAD, 10 runs (276 atoms): 628 to 2,220 s each on 16 vCPUs (AMD EPYC, Intel Xeon).", "r²SCAN relaxation of the stack in our DFT code, 10 runs (372 atoms): 329 to 568 s each on 16 vCPUs (Intel Xeon)."]}